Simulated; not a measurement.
{"formula": "Ba(AsF3)(AsF6)2", "space_group": "P2_12_12_1", "property": "electric field gradients and quadrupole couplings", "method": {"name": "r²SCAN", "program": "dft", "known_error": "In our tests on 74 crystals, 83 quadrupole couplings of various elements lay typically 10% from the measured ones, and within 25% four times in five, though small ones can be far off."}, "notes": ["The gradients are for atoms at rest. Vzz is the tensor's principal value of largest size. A coupling is the size of eQVzz/h, for the isotope's tabulated quadrupole moment Q (Stone, IAEA, INDC(NDS)-0833, 2021). A site's number counts its element's sites in the structure's order.", "The remaining notes are on the crystal's structure and ground state.", "The gap of a halide in r²SCAN is typically 25 to 35% too narrow, by our tests."], "caution": "Some of these results are doubtful; see the notes after them.", "values": {"sites": {"Ba": {"Vzz_1e21_V_per_m2": 2.24, "asymmetry": 0.92, "isotope": "137Ba", "quadrupole_coupling_size_MHz": 12.8, "highest_NQR_line_MHz": 7.25}, "As1": {"Vzz_1e21_V_per_m2": -28.5, "asymmetry": 0.2, "Vzz_axis": "at 49° to its shortest bond (to F)", "isotope": "75As", "quadrupole_coupling_size_MHz": 214, "highest_NQR_line_MHz": 108}, "As2": {"Vzz_1e21_V_per_m2": 3.57, "asymmetry": 0.73, "Vzz_axis": "towards a neighbouring F", "isotope": "75As", "quadrupole_coupling_size_MHz": 26.9, "highest_NQR_line_MHz": 14.6}, "As3": {"Vzz_1e21_V_per_m2": -3.71, "asymmetry": 0.09, "Vzz_axis": "towards a neighbouring F", "isotope": "75As", "quadrupole_coupling_size_MHz": 27.9, "highest_NQR_line_MHz": 14.0}, "F1": {"Vzz_1e21_V_per_m2": 16.8, "asymmetry": 0.11}, "F2": {"Vzz_1e21_V_per_m2": 18.4, "asymmetry": 0.06}, "F3": {"Vzz_1e21_V_per_m2": 19.6, "asymmetry": 0.03}, "F4": {"Vzz_1e21_V_per_m2": 16.0, "asymmetry": 0.11}, "F5": {"Vzz_1e21_V_per_m2": 18.5, "asymmetry": 0.1}, "F6": {"Vzz_1e21_V_per_m2": 18.6, "asymmetry": 0.12}, "F7": {"Vzz_1e21_V_per_m2": 21.1, "asymmetry": 0.01}, "F8": {"Vzz_1e21_V_per_m2": 21.3, "asymmetry": 0.02}, "F9": {"Vzz_1e21_V_per_m2": 16.1, "asymmetry": 0.06}, "F10": {"Vzz_1e21_V_per_m2": 20.0, "asymmetry": 0.05}, "F11": {"Vzz_1e21_V_per_m2": 20.4, "asymmetry": 0.03}, "F12": {"Vzz_1e21_V_per_m2": 19.6, "asymmetry": 0.07}, "F13": {"Vzz_1e21_V_per_m2": 19.4, "asymmetry": 0.12}, "F14": {"Vzz_1e21_V_per_m2": 19.8, "asymmetry": 0.02}, "F15": {"Vzz_1e21_V_per_m2": 19.7, "asymmetry": 0.01}}}, "structure": {"cell": {"a": 11.075, "b": 10.444, "c": 10.471}, "sites": [["Ba", "4a", 0.1056, 0.2658, 0.3724], ["As", "4a", 0.022, 0.717, 0.7313], ["As", "4a", 0.1598, 0.0007, 0.0832], ["As", "4a", 0.1646, 0.4598, 0.0758], ["F", "4a", 0.0134, 0.5534, 0.7338], ["F", "4a", 0.0344, 0.9382, 0.0014], ["F", "4a", 0.0522, 0.5781, 0.0663], ["F", "4a", 0.0776, 0.2344, 0.6395], ["F", "4a", 0.0604, 0.0809, 0.1871], ["F", "4a", 0.0561, 0.348, 0.1252], ["F", "4a", 0.1604, 0.1288, 0.9809], ["F", "4a", 0.1412, 0.4201, 0.9198], ["F", "4a", 0.148, 0.7229, 0.8343], ["F", "4a", 0.2225, 0.6549, 0.5898], ["F", "4a", 0.2209, 0.9401, 0.6705], ["F", "4a", 0.1493, 0.8655, 0.1802], ["F", "4a", 0.1842, 0.4959, 0.2372], ["F", "4a", 0.2285, 0.425, 0.534], ["F", "4a", 0.2416, 0.0816, 0.4816]], "relaxed_in": "r²SCAN", "starting_structure": "a guess, made by putting other elements into another crystal's structure, and relaxing or resizing it with learned potentials"}, "ground_state": {"method": "r²SCAN", "program": "dft", "energy_above_hull_meV_per_atom": 0, "magnetic_order": "none"}, "notes_on_the_results": {"notes": ["By Löwdin's projections, As1's p orbital along the axis of Vzz holds 0.79 electrons, and the two across it 0.44 each on average; As2's p orbital along the axis of Vzz holds 0.56 electrons, and the two across it 0.56 each on average; As3's p orbital along the axis of Vzz holds 0.56 electrons, and the two across it 0.56 each on average. These counts move charge from anions to cations, so they compare only between sites with like neighbours, and to about 0.03 electron. In our tests such counts followed large changes of a gradient, but not always those of about 10%.", "Where the asymmetry is near 1, Vzz's sign and axis say little.", "The remaining notes are on the crystal's structure and ground state.", "The crystal's relaxation moved far from the starting structure."]}, "run_times": {"this_property": ["r²SCAN single point with electric field gradients (76 atoms, 36 k-points): 69 s on 16 vCPUs (AMD EPYC).", "r²SCAN single point (76 atoms, 36 k-points): 97 s on 16 vCPUs (Intel Xeon).", "Together these used 44 vCPU-minutes."]}}